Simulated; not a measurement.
{"series": "A free film of polar orthorhombic (Pca2₁) ZrO2 with (011) faces, 8 layers of cations thick, at its crystal's own lattice, with n × (HCl taken up) on each face of the cell", "what_changes": "the number n", "about": "These values are gathered from the members' own records, and the series may have further members that aren't given here. A pair of members is compared in the methods that have both. The methods disagree on it if two put it in opposite orders, each by more than any stated margin, and it's otherwise too close to tell if one is within that margin. Signs are counted likewise. A percentage is null where the mean size is within the margin. Agreement between methods doesn't show that they're right.", "quantities": [{"quantity": "the film's energy over the compound's usual crystal, against free HCl at 0 K, in meV per cation", "methods_and_checks": ["Single points, in VASP unless another code is named, on r²SCAN+rVV10 structures that the learned potential PET-MAD searched, at 0 K with static nuclei. One-shot HSE06 is HSE06's energy and levels on r²SCAN+rVV10's orbitals, without self-consistency. It hasn't been checked against measurements. A search with twice the effort, from another seed, found a lower form, by over 0.02 J/m², in 3 of 34 films with an ending or moved ions that keep their phase. The largest gain was 0.09 J/m², or 8% of their mean surface energy. The records give the forms so found, but a film with no such start may have missed as much."], "members": [{"member": "n = 1", "note": "A film that we count as having left this phase is 0.14 J/m² lower in r²SCAN+rVV10. Its faces have over 11 μC/cm² of uncancelled charge. Any faces with which it leaves its phase are passed over, so its faces needn't be those that it has at other thicknesses. The bare film that its change counts from is only metastable, 0.37 J/m² over one that has left the phase, in r²SCAN+rVV10.", "r²SCAN+rVV10": 305.0, "r²SCAN": 267.3, "PBEsol": 253.9, "LDA": 271.3, "one-shot HSE06": 253.3}, {"member": "n = 3", "note": "A film that we count as having left this phase is 0.09 J/m² lower in r²SCAN+rVV10. Its faces have over 11 μC/cm² of uncancelled charge. The bare film that its change counts from is only metastable, 0.37 J/m² over one that has left the phase, in r²SCAN+rVV10. Some of its molecules are on no cation, and its levels depend on how those are turned, so they aren't compared.", "r²SCAN+rVV10": -6.1, "r²SCAN": 9.7, "PBEsol": -7.3, "LDA": -88.0, "one-shot HSE06": 40.5}], "agreement": {"margin": 3.0, "all methods": {"on_each_member's_sign": {"agree": 1, "disagree": 1}, "on_each_pair's_order": {"agree": 1, "disagree": 0}}, "r²SCAN against r²SCAN+rVV10": {"on_each_member's_sign": {"agree": 1, "disagree": 1}, "on_each_pair's_order": {"agree": 1, "disagree": 0}, "mean_difference": -10.9, "mean_absolute_difference_as_percent_of_the_mean_size": 17.2, "mean_absolute_difference_in_changes_between_members_as_percent_of_their_mean_size": 17.2}, "PBEsol against r²SCAN+rVV10": {"on_each_member's_sign": {"agree": 2, "disagree": 0}, "on_each_pair's_order": {"agree": 1, "disagree": 0}, "mean_difference": -26.1, "mean_absolute_difference_as_percent_of_the_mean_size": 16.8, "mean_absolute_difference_in_changes_between_members_as_percent_of_their_mean_size": 16.0}, "LDA against r²SCAN+rVV10": {"on_each_member's_sign": {"agree": 2, "disagree": 0}, "on_each_pair's_order": {"agree": 1, "disagree": 0}, "mean_difference": -57.8, "mean_absolute_difference_as_percent_of_the_mean_size": 37.2, "mean_absolute_difference_in_changes_between_members_as_percent_of_their_mean_size": 15.5}, "one-shot HSE06 against r²SCAN+rVV10": {"on_each_member's_sign": {"agree": 1, "disagree": 1}, "on_each_pair's_order": {"agree": 1, "disagree": 0}, "mean_difference": -2.55, "mean_absolute_difference_as_percent_of_the_mean_size": 31.6, "mean_absolute_difference_in_changes_between_members_as_percent_of_their_mean_size": 31.6}}}, {"quantity": "the energy of the change from the bare film, against free HCl at 0 K, in eV for each (HCl taken up)", "methods_and_checks": ["Single points, in VASP unless another code is named, on r²SCAN+rVV10 structures that the learned potential PET-MAD searched, at 0 K with static nuclei. One-shot HSE06 is HSE06's energy and levels on r²SCAN+rVV10's orbitals, without self-consistency. It hasn't been checked against measurements. A search with twice the effort, from another seed, found a lower form, by over 0.02 J/m², in 3 of 34 films with an ending or moved ions that keep their phase. The largest gain was 0.09 J/m², or 8% of their mean surface energy. The records give the forms so found, but a film with no such start may have missed as much."], "members": [{"member": "n = 1", "note": "A film that we count as having left this phase is 0.14 J/m² lower in r²SCAN+rVV10. Its faces have over 11 μC/cm² of uncancelled charge. Any faces with which it leaves its phase are passed over, so its faces needn't be those that it has at other thicknesses. The bare film that its change counts from is only metastable, 0.37 J/m² over one that has left the phase, in r²SCAN+rVV10.", "r²SCAN+rVV10": -2.412, "r²SCAN": -2.253, "PBEsol": -2.102, "LDA": -2.405, "one-shot HSE06": -2.174}, {"member": "n = 3", "note": "A film that we count as having left this phase is 0.09 J/m² lower in r²SCAN+rVV10. Its faces have over 11 μC/cm² of uncancelled charge. The bare film that its change counts from is only metastable, 0.37 J/m² over one that has left the phase, in r²SCAN+rVV10. Some of its molecules are on no cation, and its levels depend on how those are turned, so they aren't compared.", "r²SCAN+rVV10": -1.634, "r²SCAN": -1.438, "PBEsol": -1.397, "LDA": -1.76, "one-shot HSE06": -1.292}], "agreement": {"margin": 0.03, "all methods": {"on_each_member's_sign": {"agree": 2, "disagree": 0}, "on_each_pair's_order": {"agree": 1, "disagree": 0}}, "r²SCAN against r²SCAN+rVV10": {"on_each_member's_sign": {"agree": 2, "disagree": 0}, "on_each_pair's_order": {"agree": 1, "disagree": 0}, "mean_difference": 0.177, "mean_absolute_difference_as_percent_of_the_mean_size": 8.8, "mean_absolute_difference_in_changes_between_members_as_percent_of_their_mean_size": 4.8}, "PBEsol against r²SCAN+rVV10": {"on_each_member's_sign": {"agree": 2, "disagree": 0}, "on_each_pair's_order": {"agree": 1, "disagree": 0}, "mean_difference": 0.273, "mean_absolute_difference_as_percent_of_the_mean_size": 13.5, "mean_absolute_difference_in_changes_between_members_as_percent_of_their_mean_size": 9.4}, "LDA against r²SCAN+rVV10": {"on_each_member's_sign": {"agree": 2, "disagree": 0}, "on_each_pair's_order": {"agree": 1, "disagree": 0}, "mean_difference": -0.0595, "mean_absolute_difference_as_percent_of_the_mean_size": 3.3, "mean_absolute_difference_in_changes_between_members_as_percent_of_their_mean_size": 17.1}, "one-shot HSE06 against r²SCAN+rVV10": {"on_each_member's_sign": {"agree": 2, "disagree": 0}, "on_each_pair's_order": {"agree": 1, "disagree": 0}, "mean_difference": 0.29, "mean_absolute_difference_as_percent_of_the_mean_size": 14.3, "mean_absolute_difference_in_changes_between_members_as_percent_of_their_mean_size": 13.4}}}, {"quantity": "the polar shift in the film's middle, as a percentage of the crystal's", "methods_and_checks": ["Single points, in VASP unless another code is named, on r²SCAN+rVV10 structures that the learned potential PET-MAD searched, at 0 K with static nuclei. One-shot HSE06 is HSE06's energy and levels on r²SCAN+rVV10's orbitals, without self-consistency. It hasn't been checked against measurements. A search with twice the effort, from another seed, found a lower form, by over 0.02 J/m², in 3 of 34 films with an ending or moved ions that keep their phase. The largest gain was 0.09 J/m², or 8% of their mean surface energy. The records give the forms so found, but a film with no such start may have missed as much. With hydrogen on the faces, the levels depend on which of several nearly tied arrangements is lowest. In 33 of our first 94 watered films with several forms, those within 0.1 eV of each other differed by over 0.5 eV in the vacuum's step, and by up to 1.9 eV, or 30% of an ionisation energy."], "members": [{"member": "n = 1", "note": "A film that we count as having left this phase is 0.14 J/m² lower in r²SCAN+rVV10. Its faces have over 11 μC/cm² of uncancelled charge. Any faces with which it leaves its phase are passed over, so its faces needn't be those that it has at other thicknesses. The bare film that its change counts from is only metastable, 0.37 J/m² over one that has left the phase, in r²SCAN+rVV10.", "r²SCAN+rVV10": 61.0}, {"member": "n = 3", "note": "A film that we count as having left this phase is 0.09 J/m² lower in r²SCAN+rVV10. Its faces have over 11 μC/cm² of uncancelled charge. The bare film that its change counts from is only metastable, 0.37 J/m² over one that has left the phase, in r²SCAN+rVV10. Some of its molecules are on no cation, and its levels depend on how those are turned, so they aren't compared.", "r²SCAN+rVV10": 49.0}]}]}